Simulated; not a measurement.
{"material": "amorphous Y₀.₈Al₀.₂O₁.₅ on GaAs", "family": "amorphous insulators on silicon, germanium and other cubic channels", "design": {"channel": "GaAs", "host": "Y", "guest": "Al", "share": 0.2, "nitrogen": 0}, "what": "band alignment of amorphous Y₀.₈Al₀.₂O₁.₅ and GaAs(001), as the mean of 10 stacks", "method": "A stack is periodic, with two abrupt interfaces on GaAs(001), and has no native oxide, interlayer, hydrogen or fixed charge. Both of the channel's faces end in Ga. The insulator has just enough extra anions to take the electrons of the faces' cut bonds. The insulator was melted and quenched between the faces by the learned potential PET-MAD, with every mass set to 25 u, under restraints that keep the channel whole, its back bonds free of anions, the anions apart and the film unpolarised. Then r²SCAN relaxed it for up to about eight steps at one k-point, with the channel's inner planes held, and lined up the two sides by the potentials at their atoms. The insulator's edges are medians over 6 cells of the glass alone, which PET-MAD quenched and r²SCAN relaxed. They are from PBE0 with 1/ε∞ of exact exchange, in one snapshot of PET-MAD's zero-point and 300 K vibrations. The channel's edges are HSE06's at r²SCAN's lattice, with the valence edge raised as spin–orbit coupling raises r²SCAN's. The code is our DFT code, but for the channel's lattice and spin–orbit shift and the glass's ε∞, which are VASP's. The optical permittivity is from r²SCAN in VASP.", "check_against_measurements": {"summary": "This method failed its check, against internal photoemission from one group on 12 channels and photoemission from seven groups on silicon. Between channels, a change in the insulator's conduction edge over the channel's valence edge was 0.68 eV off (root mean square), where 0.5 was allowed and predicting no change gives 0.70. A change of insulator was 0.69 eV off for electrons, against 0.64, and 0.87 for holes, against 0.92. Without silica, both were about twice as far off as predicting no change. Against internal photoemission, the conduction edges of insulators other than silica lay 0.5 eV too low on silicon, on average, and 0.5 eV too high on germanium. Barriers for holes were 0.7 eV too high on average, and Al₂O₃'s and HfO₂'s on silicon 0.9 to 2.3 eV too high. Nine of the alloy channels weren't compared, SiGe among them. The channel's gap, which the barrier for electrons subtracts, is unchecked, as are the density, the permittivity and the bonds.", "properties": {}}, "caveats": ["The potential feels no long-range field, and it sets where the ions near the interface end up, and so the interface's dipole. Melting eight pairs again in r²SCAN moved their mean barriers by up to 0.7 eV, and the standard errors leave that out.", "A stack has a gap if r²SCAN gives it over 0.3 eV at its one k-point. The others are averaged in, and the mean is unsound if they are the majority.", "By our own rule, a cell is partly crystallised if its cations' strongest Bragg peak is over half a perfect crystal's. Glassy ones have 0.15 to 0.4 of it, and some lie between.", "The hybrid's gaps of these glasses can miss those of real films by about 2 eV either way. Silica's is 9.9 eV against a measured 8.9 (Afanas'ev and Stesmans, 2000)."], "percent_of_stacks_with_a_gap": 100.0, "channel_gap_ev": 1.231, "values": {"electron_barrier_ev": 2.0, "hole_barrier_ev": 2.864, "insulator_gap_ev": 6.095, "density_g_cm3": 4.629, "optical_permittivity": 3.567}, "standard_errors_of_sampling": {"electron_barrier_ev": 0.099, "hole_barrier_ev": 0.073, "insulator_gap_ev": 0.096, "density_g_cm3": 0.046, "optical_permittivity": 0.025}, "standard_deviation_between_stacks_ev": 0.215, "with_the_glass_edges_from": {"r2scan": {"electron_barrier_ev": 1.401, "hole_barrier_ev": 1.649}, "hse06": {"electron_barrier_ev": 1.642, "hole_barrier_ev": 2.388}, "dielectric_dependent_pbe0_at_rest": {"electron_barrier_ev": 2.076, "hole_barrier_ev": 2.964}}, "partly_crystallised_but_counted_with_the_rest": {"stacks": "0 of 10", "cells_of_the_glass": "0 of 6"}, "definitions": "The barrier for holes is the channel's valence edge less the insulator's, and that for electrons is the insulator's conduction edge less the channel's. By our own rule, the glass's valence edge passes over one filled level for every 20 anions, which in oxides usually puts it 0.2 to 0.7 eV under the highest, and with nitrogen can put it further. Its conduction edge passes over up to as many empty levels that are spread over fewer than ten atoms.", "run_times": ["r²SCAN and HSE06 on the channel's crystal in our DFT code (8 atoms): 46 s on 16 vCPUs (Intel Xeon).", "melt, quench and vibrations of the glass with PET-MAD, 6 runs (100 atoms): 1,628 to 1,835 s each on 4 vCPUs (AMD EPYC, Intel Xeon).", "r²SCAN relaxation of the glass in our DFT code, 6 runs (100 atoms): 88 to 340 s each on 16 vCPUs (AMD EPYC, Intel Xeon).", "levels of the glass in our DFT code, once with HSE06 and twice with dielectric-dependent PBE0, 6 runs (100 atoms): 212 to 380 s each on 16 vCPUs (AMD EPYC, Intel Xeon).", "melt and quench of the insulator on the channel with PET-MAD, 10 runs (225 atoms): 539 to 1,290 s each on 16 vCPUs (AMD EPYC, Intel Xeon).", "r²SCAN relaxation of the stack in our DFT code, 10 runs (225 atoms): 206 to 502 s each on 16 vCPUs (AMD EPYC, Intel Xeon)."]}